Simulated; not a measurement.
{"formula": "Co5Ir4", "space_group": "I4/mmm", "property": "magnetocrystalline anisotropy and orbital moments", "method": {"name": "r²SCAN with spin–orbit coupling, in the projected form, by second variation, summed by tetrahedra, without the spins' canting", "program": "dft", "known_error": "On 20 ferromagnetic metals in our tests, given their measured structures and orders, it had the measured easy direction for 16 and the anisotropy constant within a factor of two for 10, but another order can reverse its sign. r²SCAN has no unique form for spins that can tilt. On 60 random magnets with small cells, in the DFT code but with smearing, older PAW data and coarser k-meshes, the spin–orbit part in its multicollinear form, which we trust less, differed from the projected form's by a median of 21%, and had the other sign for 6."}, "notes": ["With so heavy an element, second variation can be a third off a self-consistent result.", "The anisotropy is for 0 K, and includes the dipolar energy. We haven't tested the orbital moments against measurements.", "An element's sites are numbered as they come in the structure.", "The remaining notes are on the crystal's structure and ground state.", "r²SCAN puts the magnetic metals Cr, Fe and Co too low in energy beside many of their compounds, so one that has been made can seem unstable, most of all where that element is among its competing phases.", "r²SCAN can give a metal moments that are too large, or that the real one lacks, and can choose the wrong order."], "structure": {"cell": {"a": 7.79, "c": 3.731}, "sites": [["Co", "2a", 0, 0, 0], ["Co", "8h", 0.3377, 0.3377, 0], ["Ir", "8i", 0.3245, 0, 0]], "relaxed_in": "r²SCAN", "starting_structure": "a calculated one from the Alexandria database"}, "values": {"anisotropy_constant_MJ_per_m3": -16.3, "anisotropy_energy_meV_per_magnetic_atom": -2.3, "easy_plane_at_right_angles_to": "c", "direction_is_clear_of_the_k_point_error": true, "field_that_turns_it_out_of_the_plane_T": 33, "spin_magnetisation_T": 1.24, "orbital_moments_μB": {"spins along c": {"Co1": 0.089, "Co2": 0.084, "Ir": 0.071}, "spins along a": {"Co1": 0.08, "Co2": 0.088, "Ir": 0.057}}}, "ground_state": {"method": "r²SCAN", "program": "dft", "energy_above_hull_meV_per_atom": 71, "magnetic_order": "ferromagnetic"}, "notes_on_the_results": {"notes": ["Spin–orbit coupling is added to the collinear state by second variation. In r²SCAN the spin moments within atomic spheres are Co1 2.08, Co2 2.08, Ir 0.51 μB. The magnetic atoms are taken to be those of Co1 and Co2.", "The spins lie in the plane at right angles to c. Along c they cost 2.30 meV per magnetic atom more, so K = −16.30 MJ/m³, to within about 0.47 from the k-points and how they are summed.", "In meV per magnetic atom, the energy along a less that along c is made of −2.18 from spin–orbit coupling in second variation with smearing, −0.13 from removing the smearing and +0.01 from the dipolar fields between the atoms (without a sample's shape). Half the change in each element's spin–orbit energy is Co +0.23, Ir −1.96. That splits what two elements cause together equally between them, and would add up to the first part if second order were exact.", "Orbital moments are means over a site's atoms, projected on orthogonalised (Löwdin) atomic orbitals, in second variation, and positive where parallel to the atom's spin.", "As a magnet it has no easy axis, and so no magnetic hardness.", "The dipolar part is summed over the spin density of the run without spin–orbit coupling. It leaves out each atom's field on itself, taking an atom to be all the points that lie nearest to it.", "In its projected form, r²SCAN sees the spin density only along the direction that is being tested, so a tilt of the spins away from that direction has no exchange field. Symmetry lets the spins cant when they lie along some of these directions. The projected form leaves out the energy of that canting, which can exceed the whole anisotropy, and reverse its sign.", "The finest k-mesh has 2,880 points. The directions' energies are summed on it by tetrahedra, which have no smearing but converge more slowly with the k-mesh. The density, the spin and orbital moments and the elements' shares have a Gaussian smearing of 0.1 eV. The PAW data and the cutoff, of 627 eV, are the defaults of the DFT code."]}, "run_times": {"this_property": ["r²SCAN single point (9 atoms, 360 k-points, spin-polarised): 45 s on 4 vCPUs (Intel Xeon).", "NumPy and SciPy, dipolar sum over the spin density: 7 s on 4 vCPUs (Intel Xeon).", "r²SCAN single point with force-theorem magnetic anisotropy, continued from the converged state (9 atoms, 360 k-points, 2,880-point k-mesh for the non-self-consistent bands, spin-polarised): 5.9 min on 4 vCPUs (Intel Xeon).", "Together these used 27 vCPU-minutes."]}}